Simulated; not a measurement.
{"formula": "BaBiF6", "space_group": "P4_2/mcm", "property": "phonon spectrum", "method": {"name": "harmonic phonons by finite displacements in r²SCAN", "program": "Our DFT code for the forces and phonopy 4.13 for the interpolation, with our own scripts for the force constants and sums", "known_error": "In our tests of r²SCAN, 11 of 136 crystals with a measured structure had an imaginary mode, and in 7 crystals whose lowest mode was at 20i to 73i cm⁻¹, VASP's lay within 9 cm⁻¹ of it."}, "notes": ["The force constants are from frozen waves at 6 distinct wavevectors, on a superlattice that is at least 11 Å across. The softest waves were calculated again with more k-points.", "The zone's boundary is listed only where a wave doubles the cell.", "The dispersion's lines are in the reciprocal axes of the conventional cell, and run from Γ up to the wave that doubles the primitive cell. A point with * is interpolated, which is least sure for the lowest branches, and can make a real mode imaginary. Without the LO–TO splitting, its longitudinal modes may be too low at ζ = 0, and any interpolated point is less sure.", "A negative frequency is an imaginary one.", "The vibrations are calculated without spin–orbit coupling, which can shift them with such heavy atoms.", "The remaining notes are on the crystal's structure and ground state.", "r²SCAN can choose the wrong magnetic order, or give one to a crystal that really has none."], "caution": "Some of these results are doubtful; see the notes after them.", "values": {"has_imaginary_modes": true, "most_imaginary_frequency_cm-1": -36, "most_imaginary_at": "X", "highest_frequency_cm-1": 500, "optical_frequencies_at_gamma_cm-1": [-33, -33, 43, 43, 47, 47, 53, 71, 87, 90, 90, 91, 91, 104, 116, 130, 130, 140, 140, 142, 146, 146, 160, 162, 164, 182, 187, 187, 190, 190, 205, 208, 237, 304, 304, 357, 370, 385, 392, 392, 431, 431, 433, 458, 500], "frequencies_at_zone_boundary_cm-1": {"X": [-36, -9, 10, 24, 36, 39, 45, 48, 53, 55, 78, 86, 96, 97, 97, 105, 107, 112, 121, 128, 129, 138, 148, 152, 154, 157, 158, 159, 182, 183, 188, 189, 190, 198, 224, 246, 324, 327, 357, 362, 381, 397, 400, 436, 458, 460, 471, 474], "Z": [-16, -16, 13, 13, 25, 25, 50, 50, 74, 74, 75, 75, 88, 88, 91, 91, 117, 117, 128, 128, 129, 129, 145, 145, 160, 160, 165, 165, 166, 166, 196, 196, 199, 199, 227, 227, 304, 304, 361, 361, 392, 392, 414, 414, 431, 431, 476, 476], "R": [17, 17, 28, 28, 41, 41, 53, 53, 66, 66, 68, 68, 88, 88, 101, 101, 104, 104, 117, 117, 146, 146, 149, 149, 158, 158, 164, 164, 170, 170, 190, 190, 195, 195, 237, 237, 326, 326, 359, 359, 393, 393, 413, 413, 460, 460, 474, 474], "M": [29, 30, 30, 35, 35, 41, 42, 56, 56, 66, 78, 87, 91, 93, 93, 102, 102, 110, 110, 112, 124, 140, 140, 145, 150, 161, 167, 170, 185, 185, 192, 192, 201, 201, 211, 241, 314, 314, 357, 368, 399, 399, 400, 417, 427, 433, 433, 475], "A": [32, 32, 41, 41, 56, 56, 56, 56, 61, 61, 73, 73, 81, 81, 97, 97, 108, 108, 116, 116, 117, 117, 160, 160, 161, 161, 165, 165, 173, 173, 185, 185, 207, 207, 229, 229, 314, 314, 362, 362, 399, 399, 404, 404, 434, 434, 457, 457]}, "dispersion_cm-1": {"(ζ, 0, 0)": {"ζ = 0": [-33, -33, 0, 0, 0, 43, 43, 47, 47, 53, 71, 87, 90, 90, 91, 91, 104, 116, 130, 130, 140, 140, 142, 146, 146, 160, 162, 164, 182, 187, 187, 190, 190, 205, 208, 237, 304, 304, 357, 370, 385, 392, 392, 431, 431, 433, 458, 500], "ζ = 1/4*": [-35, -6, 5, 31, 32, 36, 47, 50, 53, 56, 69, 83, 84, 86, 101, 101, 102, 125, 128, 130, 135, 138, 141, 143, 145, 159, 163, 167, 176, 186, 188, 188, 190, 204, 217, 241, 313, 317, 358, 363, 383, 394, 413, 419, 434, 447, 468, 494], "ζ = 1/2": [-36, -9, 10, 24, 36, 39, 45, 48, 53, 55, 78, 86, 96, 97, 97, 105, 107, 112, 121, 128, 129, 138, 148, 152, 154, 157, 158, 159, 182, 183, 188, 189, 190, 198, 224, 246, 324, 327, 357, 362, 381, 397, 400, 436, 458, 460, 471, 474]}, "(ζ, ζ, 0)": {"ζ = 0": [-33, -33, 0, 0, 0, 43, 43, 47, 47, 53, 71, 87, 90, 90, 91, 91, 104, 116, 130, 130, 140, 140, 142, 146, 146, 160, 162, 164, 182, 187, 187, 190, 190, 205, 208, 237, 304, 304, 357, 370, 385, 392, 392, 431, 431, 433, 458, 500], "ζ = 1/6*": [-35, -10, 8, 30, 32, 41, 44, 51, 53, 60, 61, 88, 89, 90, 92, 100, 101, 125, 126, 128, 136, 137, 140, 143, 145, 157, 164, 167, 177, 186, 186, 191, 193, 205, 215, 240, 310, 318, 357, 363, 384, 399, 407, 418, 432, 445, 465, 494], "ζ = 1/4*": [-31, -11, 31, 36, 37, 38, 49, 50, 56, 59, 67, 87, 91, 92, 93, 98, 107, 114, 124, 126, 132, 135, 140, 147, 152, 152, 165, 170, 172, 185, 190, 193, 195, 203, 217, 242, 313, 324, 356, 362, 385, 403, 411, 413, 432, 450, 464, 485], "ζ = 1/2": [29, 30, 30, 35, 35, 41, 42, 56, 56, 66, 78, 87, 91, 93, 93, 102, 102, 110, 110, 112, 124, 140, 140, 145, 150, 161, 167, 170, 185, 185, 192, 192, 201, 201, 211, 241, 314, 314, 357, 368, 399, 399, 400, 417, 427, 433, 433, 475]}, "(0, 0, ζ)": {"ζ = 0": [-33, -33, 0, 0, 0, 43, 43, 47, 47, 53, 71, 87, 90, 90, 91, 91, 104, 116, 130, 130, 140, 140, 142, 146, 146, 160, 162, 164, 182, 187, 187, 190, 190, 205, 208, 237, 304, 304, 357, 370, 385, 392, 392, 431, 431, 433, 458, 500], "ζ = 1/4*": [-28, -9, -9, 27, 29, 29, 41, 45, 61, 61, 65, 85, 85, 91, 91, 98, 102, 119, 128, 128, 134, 145, 145, 148, 148, 149, 163, 166, 177, 177, 187, 196, 196, 203, 215, 234, 304, 304, 358, 366, 392, 392, 395, 428, 431, 431, 462, 492], "ζ = 1/2": [-16, -16, 13, 13, 25, 25, 50, 50, 74, 74, 75, 75, 88, 88, 91, 91, 117, 117, 128, 128, 129, 129, 145, 145, 160, 160, 165, 165, 166, 166, 196, 196, 199, 199, 227, 227, 304, 304, 361, 361, 392, 392, 414, 414, 431, 431, 476, 476]}}, "density_of_states": {"bin_width_cm-1": 25, "percent_of_modes": [3, 10, 9, 10, 8, 9, 11, 9, 3, 3, 0, 0, 4, 0, 4, 4, 4, 4, 3, 2], "percent_imaginary": 1.5}, "mean_frequency_cm-1": null, "zero_point_energy_meV_per_atom": null, "vibrational_entropy_J_per_K_mol_atoms": null, "isochoric_heat_capacity_J_per_K_mol_atoms": null}, "structure": {"cell": {"a": 5.584, "c": 9.257}, "sites": [["Ba", "2b", 0, 0, 0.25], ["Bi", "2c", 0.5, 0.5, 0], ["F", "4i", 0.2241, 0.2241, 0], ["F", "8o", 0.3021, 0.3021, 0.3449]], "relaxed_in": "r²SCAN", "starting_structure": "a calculated one from the Open Quantum Materials Database"}, "ground_state": {"method": "r²SCAN", "program": "our DFT code", "energy_above_hull_meV_per_atom": 105, "magnetic_order": "ferromagnetic", "kind_of_order_is_decided_in_this_method": false}, "notes_on_the_results": {"notes": ["With so small a gap the electrons are smeared by 0.15 eV, as a metal's are, which can put some of them across it.", "The band gap in r²SCAN is too small for Born charges, so the LO–TO splitting is left out near Γ, and the top of each band of modes may be too low. So may the highest frequency, and any gap between the bands may be too wide or not be real.", "There are imaginary modes at 3 of the 6 wavevectors that were calculated. The lowest calculated mode is 36i cm⁻¹ at X. It has 74% of its kinetic energy on F and 26% on Ba. F moves furthest. So the crystal would distort at 0 K, unless zero-point motion prevents it. Heat can make such a structure stable, which harmonic phonons can't show.", "The sums over the modes don't count as values, since they need every mode to be real. With every imaginary mode, which is 1.5% of all, taken as a real one of the same size, the sums over the zone give a mean frequency of 187 cm⁻¹, a zero-point energy of 34.8 meV per atom, and at 298 K an entropy of 36.8 and a heat capacity of 22.7 J/(K·mol of atoms). The lowest gap in the spectrum runs from 246 to 304 cm⁻¹.", "The forces are those of its calculated ferromagnetic order at 0 K.", "The remaining notes are on the crystal's structure and ground state.", "Learned potentials relaxed some other structures of this formula and put them higher, and DFT didn't calculate them, so one may still be lower.", "The magnetic order is undecided, since a rougher run with opposed spins, which are slight within the atomic spheres, ended near or below parallel spins and wasn't followed up.", "In r²SCAN, a gap as narrow as this crystal's is often half the real one, or less.", "By the formula's charges, its Bi has a partly filled s shell, so in the real crystal those ions may split into two valences, and have no moments. In our tests the lowest forms of BaBiO₃, SrBiO₃ and BiO₂ had two Bi sites and no moments."]}, "run_times": {"this_property": ["Our DFT code, r²SCAN single point (16 atoms, 128 k-points, spin-polarised): 32 s on 4 vCPUs (AMD EPYC).", "Our DFT code, r²SCAN single point, 77 runs (spin-polarised): from 23 s (16 atoms, 128 k-points) to 5.2 min (32 atoms, 256 k-points) on 16 vCPUs, summing to 2.5 h.", "phonopy, phonon spectrum and thermal properties from given force constants (16 atoms): 2 s on 4 vCPUs (AMD EPYC).", "phonopy, phonon density of states from given force constants (16 atoms): 1 s on 4 vCPUs (AMD EPYC).", "phonopy, phonon dispersion from given force constants (16 atoms): 2 s on 4 vCPUs (AMD EPYC).", "Together these used 40 vCPU-hours."]}}